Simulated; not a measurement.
{"formula": "Ba5AuIn4", "space_group": "P4/mmm", "property": "Mössbauer parameters", "of": {"nucleus": "197Au"}, "method": {"name": "r²SCAN", "program": "dft", "known_error": "Those of linear gold(I) were 11 to 38% too small, and those of square-planar gold(III) up to 1.9 mm/s off, most of all where the measured one is near zero."}, "notes": ["Spin–orbit coupling is left out, which can move the gradients at and beside Au and In. In our tests it moved some heavy elements' by next to nothing, and Bi's in Bi₂Se₃ by over half.", "The line was fitted to shifts from −1.47 to +2.45 mm/s, so one outside that range may be further off."], "structure": {"cell": {"a": 4.194, "c": 21.146}, "sites": [["Ba", "1a", 0, 0, 0], ["Ba", "2g", 0, 0, 0.2047], ["Ba", "2g", 0, 0, 0.4085], ["Au", "1d", 0.5, 0.5, 0.5], ["In", "2h", 0.5, 0.5, 0.1051], ["In", "2h", 0.5, 0.5, 0.3046]], "relaxed_in": "r²SCAN", "starting_structure": "a calculated one from the Alexandria database"}, "values": {"sites": {"Au": {"isomer_shift_mm_per_s": null, "quadrupole_splitting_mm_per_s": -0.93, "Vzz_1e21_V_per_m2": -8.77, "asymmetry": 0, "Vzz_axis": "along c"}}}, "ground_state": {"method": "r²SCAN", "program": "dft", "energy_above_hull_meV_per_atom": 63, "magnetic_order": "none"}, "notes_on_the_results": {"notes": ["The parameters are for atoms at rest. Velocities are for the γ ray of 77.3 keV. The splitting has the sign of eQVzz, for the ground level's tabulated quadrupole moment Q of +547 mb (Stone, IAEA, INDC(NDS)-0833, 2021).", "At Au the isomer shift comes out as +6.94 mm/s.", "By Löwdin's projections in the DFT code, Au's d orbitals hold 9.74 electrons, and dxy + dx²−y² − (dxz + dyz)/2 − dz² is −0.01, with z along the axis of Vzz. These counts move charge from anions to cations, so they compare only between sites with like neighbours, and to about 0.03 electron. A positive imbalance makes Vzz more positive, but uneven p orbitals, which aren't counted, often outweigh it.", "The isomer shift is against a source in Pt, from the density at the nucleus by a straight line that is fitted to the measured shifts of 12 sites. It misses those by nearly a fifth of their range, so the shift isn't given as a value."]}, "run_times": {"this_property": ["r²SCAN single point with electric field gradients (10 atoms, 1,176 k-points): 48 s on 4 vCPUs (Intel Xeon).", "r²SCAN single point with electric field gradients on a coarser k-mesh as a check (10 atoms, 484 k-points): 53 s on 4 vCPUs (Intel Xeon).", "r²SCAN single point (10 atoms, 288 k-points): 32 s on 4 vCPUs (AMD EPYC).", "Together these used 8.9 vCPU-minutes."]}}